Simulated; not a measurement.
{"formula": "WB2", "space_group": "P6_3/mmc", "property": "the elastic constants, and the bulk, shear and Young's moduli", "method": {"name": "small strains, starting from the crystal as relaxed in vdW-DF-cx", "program": "VASP 6.6.1", "run_in": "vdW-DF-cx", "as_run": ["VASP strained the relaxed crystal, in vdW-DF-cx."], "in_general": "The cell is strained slightly along each independent direction, its atoms are relaxed, and the elastic constants are read from the stresses, in the ground state's own method and magnetic order. The moduli are Hill's means for a dense polycrystal at 0 K. They say how a perfect crystal gives at first, and nothing of when it yields or breaks. Our DFT code, VASP or ABINIT gives the forces and stresses, and our own scripts fit the constants to them. Outside our DFT code they also relax the atoms, and they correct VASP's stress for its cutoff.", "caveats": ["This compound was long called W₂B₅, but is now known to be W₂B₄."]}, "notes": ["VASP strained the relaxed crystal, in vdW-DF-cx."], "values": {"bulk_modulus_in_GPa": 330, "shear_modulus_in_GPa": 226, "Young's_modulus_in_GPa": 553}, "structure": {"cell": {"a": 3.009, "c": 14.005}, "sites": [["W", "4f", "1/3", "2/3", 0.6352], ["B", "2b", 0, 0, 0.25], ["B", "2c", "1/3", "2/3", 0.25], ["B", "4f", "1/3", "2/3", 0.0235]], "relaxed_in": "vdW-DF-cx", "starting_structure": "a calculated one from the Materials Project"}, "notes_on_the_results": {"notes": ["Elastic constants in GPa (atoms relaxed under strains of about 2%, x along a and y in the plane of a and b): C₁₁ = 601, C₁₂ = 152, C₁₃ = 195, C₃₃ = 701, C₄₄ = 227.", "A polycrystal, by Hill's mean: bulk modulus 330 GPa, shear modulus 226 GPa, Young's modulus 553 GPa, Poisson's ratio 0.22."]}, "run_times": {"this_calculation": ["The learned potential PET-OMat, finite-difference Hessian to precondition DFT's relaxation, 4 runs (12 atoms): 10 to 12 s each on 4 vCPUs (Intel Xeon), summing to 44 s.", "VASP, vdW-DF-cx relaxation in a fixed cell for the elastic constants, 4 runs (12 atoms, 1,444 k-points): from 4.1 min to 13 min (both of those: 3 steps) on 16 vCPUs, summing to 35 min.", "Together these used 9.3 vCPU-hours."]}}